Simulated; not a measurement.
{"property": "core-level binding energies and their shifts (XPS)", "surface": "hydroxylated bixbyite In₂O₃(111), with 3.4 bridging OH per nm²", "species": "What this step leaves on the surface.", "step": "First ligand exchange, on hydroxylated bixbyite In₂O₃(111), with 3.4 bridging OH per nm²: Hf(NEtMe)₄ binds at O–H and loses NEtMe as HNEtMe", "equation": "O–H* + Hf(NEtMe)₄ → O–Hf(NEtMe)₃* + HNEtMe", "notation": "A star marks what is bound to the surface. NEtMe is ethylmethylamido.", "molecules": ["Hf(NEtMe)₄, tetrakis(ethylmethylamido)hafnium (TEMAH)", "HNEtMe, ethylmethylamine"], "structure_from": "r²SCAN+rVV10 in our DFT code relaxed it, after a search with a learned potential. In that functional the step's energy is -2.37 eV, where a negative one is downhill. That doesn't show that the step occurs, and the product may have lower forms.", "series": ["Core levels after a step on several surfaces: Hf(NEtMe)₄ binds at X–H and loses NEtMe as HNEtMe, changing the surface", "Core levels after a step on hydroxylated bixbyite In₂O₃(111), with 3.4 bridging OH per nm²: HfL₄ binds at O–H and loses L as HL, changing the ligand L"], "slab": "The slab was cut from the bulk crystal, with 3 trilayers, of which the lowest is held. Water was split on it, at places that were sought with the learned potential PET-MAD and ranked in r²SCAN+rVV10. Its back has the same ending, which is held too. Here its cell has 78 O, 48 In, 35 H, Hf, 9 C and 3 N in all, on 1.78 nm², which makes 0.56 of the added species per nm².", "definition": "A binding energy is the energy that takes one electron out of that atom's core shell, with the other electrons relaxed and the nuclei held, as in the main line of an X-ray photoelectron spectrum (XPS). It counts from the clean face's vacuum level, with the substrate's own lines held where they are on the clean face, as spectra are aligned in practice. A measured spectrum counts from the sample's Fermi level, and so lies several eV lower, so it's the distances between the lines here, the substrate's included, that compare with one. A shift is this line less the other, so that a positive one is a higher binding energy. Its initial-state part is the change in the depth of the shell's Kohn–Sham level without a hole, and its final-state part is the rest, which is negative where the hole is better screened. Satellites, multiplets and vibrations are left out.", "method": "Plane-wave PAW DFT in VASP 6.6.1, in r²SCAN, HSE06 and PBEsol, all on that one structure, with a cutoff of 450 eV, real-space projectors, Gaussian smearing of 0.05 eV, the Γ point, and the Coulomb kernel cut off across the vacuum. The PAW files are O, In_d, H, Hf_sv_GW, C and N_GW. Each energy is the difference of two self-consistent total energies, with and without the hole (ΔSCF). The hole is spherical and has no spin, and the rest of the core is frozen. The runs have no spin. The electron leaves the slab. Our own classical correction turns the thin slab, with a hole in every cell, into a thick solid with one hole. It treats the hole as a charge in a layered dielectric (after Komsa and Pasquarello, Phys. Rev. Lett. 110, 095505, 2013), whose permittivity is the slab's own answer to a field in r²SCAN. With a hole the bands' fillings are held, with few or no empty bands, so VASP's warnings of too few bands and of their order are expected. The energy is minimised until a step gains under 3 meV, or for at most 16 steps (twice, if those still gain over 30), in PBEsol from the ground state's orbitals, and then in each other functional from the last one's. That aims at the state which grows out of the ground state, though where the hole pulls an empty level down, electrons can drift into it. Charges are Bader's, from critic2, and count the hole's own. They're only a rough guide to a shift, since a hole makes its atom's basin swell, and the border between two atoms of one element moves easily. So a species' gain of Bader electrons overstates what the hole draws from the slab, most of all where its atom is bonded to the surface. A bond here is a distance within about 0.4 Å of the sum of two covalent radii.", "scale": "The calculation gives only differences, so each functional is made to match one measured line of each element, which no shift depends on: Hf 4f7/2 at 14.2 eV from the Fermi level in hafnium (as given by the X-Ray Data Booklet), with HSE06 made to match r²SCAN on HfCl4 gas instead; N 1s at 405.52 eV in NH3 gas (as given by Jana and Herbert, 2023); C 1s at 290.84 eV in CH4 gas (as given by Wang and Chong, 2025); In 3d5/2 at 443.9 eV from the Fermi level in indium (as given by the X-Ray Data Booklet), with HSE06 made to match r²SCAN on InMe3 gas instead; O 1s at 539.9 eV in H2O gas (as given by Ozaki et al., 2016). ", "known_errors": "Our lab check was on OH, water and small molecules on oxides, half of them on TiO₂. r²SCAN missed 14 measured shifts between two lines of one element in one sample by 0.30 eV on average, or 11% of their mean size (HSE06 by 0.31 eV and PBEsol by 0.29 eV), and by 1.1 at most, and had the right sign in 14 of the 14 of 0.2 eV or more. It missed 4 distances between lines of unlike elements by 0.34 eV on average, or 0.16% (HSE06 by 0.26 eV and PBEsol by 0.53 eV), and by 0.5 at most. That met our own marks. It had no case like this one, with such a species on this sort of substrate, so these values' errors may be larger. A transition metal's own line in a compound is less sure: r²SCAN missed 6 measured shifts of Ti, Cr, Fe and Co between gases by 0.45 eV on average, or 18% (HSE06 by 0.30 eV). The scale of Hf and In is set in a metallic crystal, and carries over to other materials less well. On such scales r²SCAN's binding energies of gases were off from measurements by -0.1 to +0.1 eV for Sn, -1.2 to -0.3 eV for Ti, -1.1 to -0.3 eV for Cr, +0.3 to +0.4 eV for Fe and +0.2 to +0.9 eV for Co (at most 0.3%), and no other element was tested. A distance between such a line and another element's has that error too, and shifts between like compounds should be surer. On the molecules by which we chose the PAW files, r²SCAN's shifts differed on average from those of all-electron PySCF, whose whole core relaxes, by 0.04 eV for Hf (2%; 3 molecules; 0.25 eV in the final-state part alone), 0.04 eV for N (1%; 8 molecules; 0.02 eV in the final-state part alone), 0.05 eV for C (1%; 10 molecules; 0.03 eV in the final-state part alone), 0.04 eV for In (2%; 3 molecules; 0.08 eV in the final-state part alone) and 0.03 eV for O (2%; 8 molecules; 0.05 eV in the final-state part alone). In tests on a few insulators and semiconductors, a line moved by 0.03 eV on average and 0.16 at most with the holes twice as far apart, at the same coverage (21 holes, in PBEsol); by 0.03 eV on average and 0.10 at most with a thicker slab (9 holes, in PBEsol); by 0.01 eV on average and 0.08 at most with a finer k-mesh (15 holes, in PBEsol); by 0.03 eV on average and 0.13 at most with a cutoff of 600 eV and exact projectors (9 holes, in r²SCAN). Between our thin slabs of one compound, the distance of the substrate's own lines from each other varies by up to about 0.4 eV (0.7 in SrTiO₃). No shift of a surface species from a free molecule was checked against measurements, and such a one also has the error of the face's vacuum level. The lines are for this coverage, and include the field of the species in the other cells. In three PBEsol tests outside metals, a quarter of the coverage moved a line by 0.14 to 0.37 eV, or 14 to 27% of the species' change to the vacuum level. A line also depends on its structure: bonds 0.02 Å shorter moved one molecule's Hf 4f by 0.22 eV.", "substrate": {"about": "Its own lines are of a hole on one atom near the clean slab's middle, which is only 4 Å under its outermost atoms, moved by their initial-state shifts to the mean of that element's atoms there.", "binding_energy_eV": {"In 3d5/2": {"r²SCAN": 448.24, "HSE06": 448.26, "PBEsol": 448.19}, "O 1s": {"r²SCAN": 533.87, "HSE06": 533.83, "PBEsol": 534.06}}, "standard_deviation_of_those_atoms'_levels_in_r²SCAN_eV": {"In": 0.26, "O": 0.22}, "electronic_permittivity_in_the_slab's_middle_in_r²SCAN": 4.4, "change_of_the_vacuum_level_from_the_clean_face's_in_r²SCAN_eV": 0.35}, "lines": [{"line": "Hf 4f7/2", "atom": "Hf1", "which_is": "Hf in C9H24HfN3, bonded to 3 N, and to 2 O of the surface", "atoms_like_it_with_itself": 1, "bond_lengths_ang": {"N": [2.06, 2.15, 2.2], "surface O": [1.91, 2.24]}, "height_over_the_clean_face's_outermost_heavy_atom_ang": 1.5, "binding_energy_eV": {"r²SCAN": 19.37, "HSE06": 19.31, "PBEsol": 19.19}, "shifts": [{"from": "free Hf(NEtMe)4's Hf bonded to 4 N", "eV": {"r²SCAN": -0.77, "HSE06": -0.82, "PBEsol": -0.67}, "initial-state_part_in_r²SCAN_eV": 0.01, "final-state_part_in_r²SCAN_eV": -0.78}], "in_r²SCAN": {"bader_charge_without_and_with_the_hole_e": [2.43, 2.48], "species'_gain_of_bader_electrons_with_the_hole": 0.39, "correction_for_the_hole's_images_already_included_eV": 2.13}}, {"line": "N 1s", "atom": "N2", "which_is": "N in C9H24HfN3, bonded to 2 C and Hf, and to In of the surface", "atoms_like_it_with_itself": 1, "bond_lengths_ang": {"C": [1.47, 1.47], "Hf": [2.2], "surface In": [2.3]}, "height_over_the_clean_face's_outermost_heavy_atom_ang": 1.2, "binding_energy_eV": {"r²SCAN": 401.95, "HSE06": 401.98, "PBEsol": 402.25}, "shifts": [{"from": "free Hf(NEtMe)4's N bonded to 2 C and Hf", "eV": {"r²SCAN": -0.8, "HSE06": -0.83, "PBEsol": -0.69}, "initial-state_part_in_r²SCAN_eV": 0.3, "final-state_part_in_r²SCAN_eV": -1.1}], "in_r²SCAN": {"bader_charge_without_and_with_the_hole_e": [-1.24, -1.2], "species'_gain_of_bader_electrons_with_the_hole": 0.27, "correction_for_the_hole's_images_already_included_eV": 2.08}}, {"line": "C 1s", "atom": "C3", "which_is": "C in C9H24HfN3, bonded to 3 H and N", "atoms_like_it_with_itself": 1, "bond_lengths_ang": {"H": [1.09, 1.1, 1.1], "N": [1.45]}, "height_over_the_clean_face's_outermost_heavy_atom_ang": 4.7, "binding_energy_eV": {"r²SCAN": 289.51, "HSE06": 289.5, "PBEsol": 289.61}, "shifts": [{"from": "free Hf(NEtMe)4's C bonded to 3 H and N (the mean of 4 such atoms, at 290.79 eV in r²SCAN, which lie from 290.73 to 290.92)", "eV": {"r²SCAN": -1.28, "HSE06": -1.31, "PBEsol": -1.15}, "initial-state_part_in_r²SCAN_eV": -0.58, "final-state_part_in_r²SCAN_eV": -0.7}], "in_r²SCAN": {"bader_charge_without_and_with_the_hole_e": [0.41, -0.73], "species'_gain_of_bader_electrons_with_the_hole": 0.18, "correction_for_the_hole's_images_already_included_eV": 2.4}}, {"line": "C 1s", "atom": "C4", "which_is": "C in C9H24HfN3, bonded to 3 H and N", "atoms_like_it_with_itself": 2, "bond_lengths_ang": {"H": [1.09, 1.1, 1.1], "N": [1.46]}, "height_over_the_clean_face's_outermost_heavy_atom_ang": 2.7, "binding_energy_eV": {"r²SCAN": 289.75, "HSE06": 289.74, "PBEsol": 289.81}, "shifts": [{"from": "free Hf(NEtMe)4's C bonded to 3 H and N (the mean of 4 such atoms, at 290.79 eV in r²SCAN, which lie from 290.73 to 290.92)", "eV": {"r²SCAN": -1.04, "HSE06": -1.08, "PBEsol": -0.95}, "initial-state_part_in_r²SCAN_eV": -0.23, "final-state_part_in_r²SCAN_eV": -0.81}], "in_r²SCAN": {"bader_charge_without_and_with_the_hole_e": [0.34, -0.78], "species'_gain_of_bader_electrons_with_the_hole": 0.14, "range_of_the_like_atoms'_initial-state_shifts_from_this_one_eV": [0.0, 0.2], "correction_for_the_hole's_images_already_included_eV": 2.22}}, {"line": "N 1s", "atom": "N5", "which_is": "N in C9H24HfN3, bonded to 2 C and Hf", "atoms_like_it_with_itself": 1, "bond_lengths_ang": {"C": [1.45, 1.46], "Hf": [2.06]}, "height_over_the_clean_face's_outermost_heavy_atom_ang": 3.4, "binding_energy_eV": {"r²SCAN": 401.3, "HSE06": 401.31, "PBEsol": 401.62}, "shifts": [{"from": "free Hf(NEtMe)4's N bonded to 2 C and Hf", "eV": {"r²SCAN": -1.45, "HSE06": -1.51, "PBEsol": -1.32}, "initial-state_part_in_r²SCAN_eV": -0.68, "final-state_part_in_r²SCAN_eV": -0.77}], "in_r²SCAN": {"bader_charge_without_and_with_the_hole_e": [-1.28, -1.2], "species'_gain_of_bader_electrons_with_the_hole": 0.21, "correction_for_the_hole's_images_already_included_eV": 2.29}}, {"line": "N 1s", "atom": "N6", "which_is": "N in C9H24HfN3, bonded to 2 C and Hf", "atoms_like_it_with_itself": 1, "bond_lengths_ang": {"C": [1.46, 1.47], "Hf": [2.15]}, "hydrogen_bonds": ["accepted from O, 1.68 Å from the H"], "height_over_the_clean_face's_outermost_heavy_atom_ang": 1.9, "doubt": "Its energy was slow to settle, probably as electrons drifted into a level that the hole pulls down. So every functional's value may include some or all of that transfer, and a measured line may be split, or lie higher. ", "binding_energy_eV": {"r²SCAN": 401.87, "HSE06": 401.88, "PBEsol": 402.16}, "shifts": [{"from": "free Hf(NEtMe)4's N bonded to 2 C and Hf", "eV": {"r²SCAN": -0.88, "HSE06": -0.93, "PBEsol": -0.78}, "initial-state_part_in_r²SCAN_eV": -0.02, "final-state_part_in_r²SCAN_eV": -0.86}], "in_r²SCAN": {"bader_charge_without_and_with_the_hole_e": [-1.3, -1.21], "species'_gain_of_bader_electrons_with_the_hole": 0.21, "correction_for_the_hole's_images_already_included_eV": 2.15}}, {"line": "C 1s", "atom": "C7", "which_is": "C in C9H24HfN3, bonded to 2 H, N and C", "atoms_like_it_with_itself": 3, "bond_lengths_ang": {"H": [1.09, 1.1], "N": [1.47], "C": [1.52]}, "height_over_the_clean_face's_outermost_heavy_atom_ang": 2.0, "binding_energy_eV": {"r²SCAN": 289.38, "HSE06": 289.38, "PBEsol": 289.49}, "shifts": [{"from": "free Hf(NEtMe)4's C bonded to 2 H, N and C", "eV": {"r²SCAN": -1.44, "HSE06": -1.48, "PBEsol": -1.34}, "initial-state_part_in_r²SCAN_eV": -0.42, "final-state_part_in_r²SCAN_eV": -1.02}], "in_r²SCAN": {"bader_charge_without_and_with_the_hole_e": [0.34, -0.75], "species'_gain_of_bader_electrons_with_the_hole": 0.18, "range_of_the_like_atoms'_initial-state_shifts_from_this_one_eV": [-0.19, 0.21], "correction_for_the_hole's_images_already_included_eV": 2.13}}, {"line": "C 1s", "atom": "C8", "which_is": "C in C9H24HfN3, bonded to 3 H and C", "atoms_like_it_with_itself": 3, "bond_lengths_ang": {"H": [1.09, 1.09, 1.09], "C": [1.52]}, "height_over_the_clean_face's_outermost_heavy_atom_ang": 2.0, "binding_energy_eV": {"r²SCAN": 288.7, "HSE06": 288.68, "PBEsol": 288.78}, "shifts": [{"from": "free Hf(NEtMe)4's C bonded to 3 H and C", "eV": {"r²SCAN": -1.41, "HSE06": -1.44, "PBEsol": -1.33}, "initial-state_part_in_r²SCAN_eV": -0.41, "final-state_part_in_r²SCAN_eV": -1.0}], "in_r²SCAN": {"bader_charge_without_and_with_the_hole_e": [0.02, -1.11], "species'_gain_of_bader_electrons_with_the_hole": 0.12, "range_of_the_like_atoms'_initial-state_shifts_from_this_one_eV": [-0.21, 0.29], "correction_for_the_hole's_images_already_included_eV": 2.14}}, {"line": "In 3d5/2", "atom": "In9", "which_is": "surface In bonded to 5 O, and to N of the species", "atoms_like_it_with_itself": 1, "bond_lengths_ang": {"O": [2.15, 2.18, 2.19, 2.24, 2.41], "species N": [2.3]}, "height_over_the_clean_face's_outermost_heavy_atom_ang": -1.0, "binding_energy_eV": {"r²SCAN": 448.25, "HSE06": 448.26, "PBEsol": 448.2}, "shifts": [{"from": "the substrate's own line", "eV": {"r²SCAN": 0.01, "HSE06": 0.0, "PBEsol": 0.02}, "initial-state_part_in_r²SCAN_eV": 0.0, "final-state_part_in_r²SCAN_eV": 0.01}], "in_r²SCAN": {"bader_charge_without_and_with_the_hole_e": [1.89, 2.29], "correction_for_the_hole's_images_already_included_eV": 1.93}}, {"line": "O 1s", "atom": "O10", "which_is": "surface O bonded to 3 In, and to Hf of the species", "atoms_like_it_with_itself": 1, "bond_lengths_ang": {"In": [2.1, 2.24, 2.33], "species Hf": [2.24]}, "height_over_the_clean_face's_outermost_heavy_atom_ang": -0.6, "binding_energy_eV": {"r²SCAN": 533.76, "HSE06": 533.69, "PBEsol": 534.0}, "shifts": [{"from": "the substrate's own line", "eV": {"r²SCAN": -0.11, "HSE06": -0.14, "PBEsol": -0.06}, "initial-state_part_in_r²SCAN_eV": -0.16, "final-state_part_in_r²SCAN_eV": 0.05}], "in_r²SCAN": {"bader_charge_without_and_with_the_hole_e": [-1.32, -0.83], "correction_for_the_hole's_images_already_included_eV": 1.95}}, {"line": "O 1s", "atom": "O11", "which_is": "surface O bonded to In, and to Hf of the species", "atoms_like_it_with_itself": 1, "bond_lengths_ang": {"In": [2.09], "species Hf": [1.91]}, "hydrogen_bonds": ["accepted from O, 1.84 Å from the H"], "height_over_the_clean_face's_outermost_heavy_atom_ang": 0.7, "doubt": "Its energy was slow to settle, probably as electrons drifted into a level that the hole pulls down. So every functional's value may include some or all of that transfer, and a measured line may be split, or lie higher. ", "binding_energy_eV": {"r²SCAN": 533.59, "HSE06": 533.51, "PBEsol": 533.86}, "shifts": [{"from": "the substrate's own line", "eV": {"r²SCAN": -0.28, "HSE06": -0.31, "PBEsol": -0.2}, "initial-state_part_in_r²SCAN_eV": -0.55, "final-state_part_in_r²SCAN_eV": 0.27}], "in_r²SCAN": {"bader_charge_without_and_with_the_hole_e": [-1.24, -0.75], "correction_for_the_hole's_images_already_included_eV": 2.04}}, {"line": "In 3d5/2", "atom": "In12", "which_is": "surface In bonded to 5 O", "atoms_like_it_with_itself": 1, "bond_lengths_ang": {"O": [2.09, 2.12, 2.13, 2.14, 2.27]}, "height_over_the_clean_face's_outermost_heavy_atom_ang": -1.5, "doubt": "Its energy was slow to settle, probably as electrons drifted into a level that the hole pulls down. So every functional's value may include some or all of that transfer, and a measured line may be split, or lie higher. ", "binding_energy_eV": {"r²SCAN": 448.63, "HSE06": 448.76, "PBEsol": 448.55}, "shifts": [{"from": "the substrate's own line", "eV": {"r²SCAN": 0.39, "HSE06": 0.51, "PBEsol": 0.36}, "initial-state_part_in_r²SCAN_eV": 0.38, "final-state_part_in_r²SCAN_eV": 0.01}], "in_r²SCAN": {"bader_charge_without_and_with_the_hole_e": [1.88, 2.25], "correction_for_the_hole's_images_already_included_eV": 1.91}}], "agreement_of_the_functionals": {"shifts_whose_sign_they_agree_on": 10, "shifts_whose_sign_they_disagree_on": 0, "other_shifts_within_0.1_eV_of_zero_in_one_or_more": 2, "their_mean_span": "0.13 eV, or 15% of the shifts' mean size"}, "clean_face's_top_atoms'_binding_energies_in_r²SCAN_eV": ["O bonded to H and 2 In, 0.0 Å deep: 535.39", "In bonded to 6 O, 1.2 Å deep: 448.66", "O bonded to H and 3 In, 0.3 Å deep: 536.43", "O bonded to 3 In, 0.8 Å deep: 533.67", "In bonded to 5 O, 1.3 Å deep: 448.44", "O bonded to 4 In, 2.2 Å deep: 533.57", "O bonded to 4 In, 1.9 Å deep: 534.00", "In bonded to 5 O, 1.7 Å deep: 448.78"], "structure": {"about": "In Å, with z along the outward normal. The atoms with lines are numbered, and the rest of the species and the slab's nearest atoms follow.", "cell_ang": [[14.324, 0.0, 0.0], [-7.162, 12.405, 0.0], [0.0, 0.0, 26.0]], "atoms": ["Hf1 0.00 0.00 0.00", "N2 1.95 0.99 -0.24", "C3 0.12 0.10 3.17", "C4 -1.67 -2.23 1.25", "N5 -0.27 0.71 1.92", "N6 -0.49 -2.05 0.40", "C7 2.26 2.21 0.51", "C8 3.74 2.58 0.53", "In9 2.15 1.07 -2.52", "O10 0.56 -0.45 -2.12", "O11 -1.44 0.99 -0.78", "In12 0.52 4.07 -2.98", "C -2.32 1.98 2.55", "C -0.85 2.03 2.12", "H -2.91 1.52 1.76", "H -2.45 1.41 3.47", "H -2.71 2.99 2.72", "H -0.26 2.59 2.87", "H -0.79 2.60 1.19", "H 0.51 -0.91 3.01", "H 0.91 0.68 3.68", "H -0.71 0.01 3.88", "C 2.69 -0.16 0.32", "H 4.18 2.54 -0.47", "H 4.32 1.92 1.17", "H 3.87 3.60 0.91", "H 1.91 2.09 1.54", "H 1.70 3.03 0.06", "H 2.34 -1.10 -0.14", "H 2.54 -0.22 1.41", "H 3.76 -0.12 0.11", "C 1.16 -3.34 1.84", "C 0.44 -3.19 0.51", "H 1.79 -4.24 1.82", "H 0.47 -3.44 2.68", "H 1.81 -2.48 2.04", "H -0.12 -4.12 0.31", "H 1.18 -3.10 -0.30", "H -1.44 -2.22 2.33", "H -2.17 -3.18 1.03", "H -2.39 -1.42 1.08", "H -1.19 -2.69 -0.98", "H -2.99 0.06 -1.08", "In -1.34 0.70 -2.84", "O 0.66 6.08 -2.39", "In 0.32 -2.29 -3.12", "O 2.38 3.23 -2.39", "O 0.63 4.28 -5.10", "O 0.14 2.02 -3.47", "O 3.97 -0.05 -2.35", "O 2.38 0.93 -4.70", "O -1.61 4.80 -3.27", "O 2.25 -2.95 -2.42", "O 5.83 2.92 -2.33", "H 7.01 5.87 -0.55", "O -3.46 -0.31 -1.86", "O -1.48 -3.09 -1.88", "O -1.51 -1.15 -3.93", "In 4.21 4.22 -2.76", "O 7.09 5.99 -1.50", "H -4.77 -3.21 -0.86", "In -1.03 6.97 -3.22", "In 0.66 2.06 -5.60", "In 5.83 0.81 -2.76", "H -1.26 9.85 -0.58"]}, "run_times": ["the ground state of a slab in VASP, in PBEsol and then r²SCAN and then HSE06, with its answer to a field (174 atoms): 7,384 s on 16 vCPUs (AMD EPYC).", "a core hole of a slab in VASP, in PBEsol and then r²SCAN and then HSE06, 12 runs (174 atoms): 3,293 to 5,538 s each on 16 vCPUs (AMD EPYC, Intel Xeon)."]}